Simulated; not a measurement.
{"formula": "AcHBrCl", "space_group": "R3m", "property": "relaxed structure and formation energy", "method": {"name": "r²SCAN+rVV10", "program": "dft", "known_error": "On layered crystals in our tests, it missed measured formation enthalpies by 0.08 eV per atom and volumes by 1.9% on average."}, "notes": ["The values with spin–orbit coupling rest on a further run, with no atom moved. All the others leave it out.", "The hull is built from a list of measured and predicted phases of these elements, in the same method. Most of those were relaxed by a learned potential and then loosely by DFT, which in a few left the potential's cell as it was.", "The formation energy leaves out zero-point energy, which matters with so much hydrogen.", "The formation energy is relative to fcc Ac, H₂ molecules, solid Br₂ and Cl₂ molecules.", "Our list of phases has no other structure of this formula, so none was compared.", "Actinium has no stable isotope, so this crystal is radioactive.", "The gap of a halide in r²SCAN+rVV10 is typically 25 to 35% too narrow, by our tests."], "values": {"formation_energy_eV_per_atom": -2.019, "energy_above_hull_meV_per_atom": 9, "cohesive_energy_eV_per_atom": 4.26, "band_gap_eV": 4.86, "gap_is_direct": false, "least_direct_gap_eV": 4.97, "density_g_per_cm3": 5.46, "volume_Å3_per_atom": 26.09, "magnetic_order": "none", "formation_energy_with_spin_orbit_eV_per_atom": -2.014, "band_gap_with_spin_orbit_eV": 4.77, "least_direct_gap_with_spin_orbit_eV": 4.95, "dimensions_of_bonding": 2, "is_polar": true, "nearest_neighbours_Å": {"Ac–H": 2.46, "Ac–Cl": 3.02, "H–Br": 3.17}, "neighbours": {"Ac": "3 H at 2.46 Å, 3 Cl at 3.02 Å and 3 Br at 3.18 Å", "H": "3 Ac at 2.46 Å", "Br": "3 H at 3.17 Å and 3 Ac at 3.18 Å", "Cl": "3 Ac at 3.02 Å"}, "lowest_mixture_of_other_formulas": [{"formula": "AcH2Br", "space_group": "R-3m", "share_of_atoms": 0.5, "formation_energy_eV_per_atom": -1.284, "structure_is_by_analogy": true}, {"formula": "AcCl3", "space_group": "P6_3/m", "share_of_atoms": 0.333, "formation_energy_eV_per_atom": -2.962, "structure_is_from": "the Materials Project"}, {"formula": "AcBr3", "space_group": "P6_3/m", "share_of_atoms": 0.167, "formation_energy_eV_per_atom": -2.394, "structure_is_from": "the Materials Project"}], "energy_above_that_mixture_meV_per_atom": 9}, "structure": {"cell": {"a": 4.258, "c": 19.942}, "sites": [["Ac", "3a", 0, 0, 0], ["H", "3a", 0, 0, 0.3342], ["Br", "3a", 0, 0, 0.7675], ["Cl", "3a", 0, 0, 0.5786]], "relaxed_in": "r²SCAN+rVV10", "before_relaxation": {"source": "a calculated one from the Alexandria database", "space_group": "R3m", "cell": {"a": 4.275, "c": 21.749}, "sites": [["Ac", "3a", 0, 0, 0], ["H", "3a", 0, 0, 0.3342], ["Br", "3a", 0, 0, 0.7593], ["Cl", "3a", 0, 0, 0.5854]]}}, "notes_on_the_results": {"notes": ["DFT reaches this structure both by itself and after a learned potential has taken the relaxation's first steps. No distortion of lower symmetry was looked for, except any that an order of spins or orbitals brings, so the crystal may be unstable against one.", "Through its 3 H, 3 Br and 3 Cl, Ac shares faces with 6 Ac.", "The strongest bonds, judged by their lengths, form layers, and the shortest contact between those is Br–Cl at 3.79 Å.", "No moments survive from a start with parallel spins.", "The band gap is indirect, from a point near k = (0, 0.22, 0.22) to the zone-boundary point k = (0, 0, 1.5). The least direct gap lies at the zone-boundary point k = (0, 0, 1.5). Here k is in the reciprocal axes of the conventional cell."]}, "run_times": {"relaxation_and_ground_state": ["The learned potential PET-MAD, first guess at the structure, which DFT may not use (4 atoms): 13 s on 4 vCPUs (AMD EPYC).", "r²SCAN+rVV10 single point, 3 runs (4 atoms): from 7 s (64 k-points) to 30 s (108 k-points, spin-polarised) on 4 vCPUs (AMD EPYC), summing to 64 s.", "r²SCAN+rVV10 relaxation, 4 runs (4 atoms): from 15 s (64 k-points, 2 steps) to 56 s (50 k-points, 7 steps) on 4 vCPUs (AMD EPYC), summing to 2.4 min.", "r²SCAN+rVV10 single point with band energies, 3 runs (4 atoms, 108 k-points): from 7 s (bands at 7 k-points) to 11 s (bands at 22 k-points) on 4 vCPUs (AMD EPYC), summing to 28 s.", "r²SCAN+rVV10+SOC single point with band energies (4 atoms, 64 k-points, bands at 10 k-points): 14 s on 4 vCPUs (AMD EPYC).", "Together these used 18 vCPU-minutes."]}}